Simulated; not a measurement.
{"formula": "BaHfF6", "space_group": "Cmme", "property": "point defect", "of": {"defect": "interstitial Ba"}, "method": {"name": "DD-RSH-CAM supercell at one k-point, with the atoms held where r²SCAN left them after a search in PBEsol, and corrected for its size", "program": "VASP 6.6.1, with our DFT code for the band gap and the permittivities, and pydefect 0.10.1 for the correction"}, "notes": ["Charges from +2 to −2 were calculated, in a supercell of 96 atoms whose images lie 10.9 Å apart. There, at one mean-value k-point, away from Γ, VASP relaxed twelve defect structures with PBEsol, and then, with r²SCAN, the best at each charge that the defect held. A relaxation stops, often at its first step in the second functional, once it is predicted to gain under 4 meV more in the first or 8 meV in the second, and that gain is counted. One that runs out of steps may have up to 50 meV left. The size correction (after Kumagai and Oba) uses a static permittivity of 8.2 to 13.3 by axis.", "Only its likeliest places were calculated, so a lower one may have been missed. Only the nearest neighbours are listed, so longer bonds may be left out.", "The remaining notes are on the crystal's structure and ground state.", "The gap of a halide in r²SCAN is typically 25 to 35% too narrow, by our tests.", "With spin–orbit coupling a gap in r²SCAN is usually too narrow, so it needn't be nearer the real one than the gap without."], "caution": "Some of these results are doubtful; see the notes after them.", "structure": {"cell": {"a": 7.578, "b": 11.487, "c": 5.459}, "sites": [["Ba", "4g", 0, 0.25, 0.4375], ["Hf", "4a", 0.25, 0, 0], ["F", "8m", 0, 0.0656, 0.1571], ["F", "16o", 0.1922, 0.1259, 0.7525]], "relaxed_in": "r²SCAN", "starting_structure": "a calculated one from the Materials Project"}, "values": {"host_band_gap_eV": 13.26, "stable_charges": [2, 1, 0], "further_charges_may_be_stable": true, "transition_levels": [{"charges": "+2/+1", "above_valence_band_eV": 10.48, "below_conduction_band_eV": 2.78}, {"charges": "+1/0", "above_valence_band_eV": 11.07, "below_conduction_band_eV": 2.19}]}, "ground_state": {"method": "r²SCAN", "program": "our DFT code", "energy_above_hull_meV_per_atom": 9, "magnetic_order": "none"}, "notes_on_the_results": {"notes": ["VASP then ran DD-RSH-CAM on five of the defect's structures and on the perfect cell, with the atoms held. Those are the states that were stable in r²SCAN or might become so, and the hybrid hasn't tested any other charge. The valence-band top is the perfect cell's highest level, moved by r²SCAN's step from its k-point to the true top, and the gap of 13.3 eV is DD-RSH-CAM's by our DFT code. These values leave out spin–orbit coupling, which narrows the ground state's gap by 0.13 eV. DD-RSH-CAM's share of exact exchange falls from 100% at short range to 42% at long range, which is the inverse of the crystal's electronic permittivity, and is half way between at 0.3 Å. Where a band edge is made of d levels whose shell isn't full, DD-RSH-CAM's gap can be far too wide: by 1 to 3 eV in the monoxides from MnO to NiO (Liu et al., 2020, J. Phys.: Condens. Matter 32, 015502). In our tests it is 0.7 eV too wide in TiO₂, whose shell is empty, and in LiCoO₂, whose cobalt has no moment, it is 6.5 eV where HSE06 gives 4.2.", "The study in r²SCAN has these doubts. A charge more negative than 0 would be unusual for this defect, and isn't counted. Whether a charge more negative than 0 is stable isn't known, since that turns on an energy that this method can't give. The hybrid ran only on its structures, so a level beside a charge of −2 isn't settled here either.", "As the Fermi level rises through the gap, the defect's charge seems to go from +2 to +1, then 0, then −1, then −2. (+2/+1) lies 10.48 eV above the valence-band top and 2.78 eV below the conduction-band bottom. (+1/0) lies 11.07 eV above the valence-band top and 2.19 eV below the conduction-band bottom. (0/−1) isn't settled, and came out 11.32 eV above the valence-band top and 1.94 eV below the conduction-band bottom. (−1/−2) isn't settled, and came out 12.22 eV above the valence-band top and 1.04 eV below the conduction-band bottom.", "Counting from the valence-band top, the study from r²SCAN's energies, in HSE06's gap of 9.5 eV, has (+2/+1) at 7.71 eV; (+1/0) at 7.86 eV; (0/−2) at 8.86 eV. That puts (+2/+1) 1.82 eV, (+1/0) 1.66 eV and (0/−2) 0.67 eV below HSE06's conduction-band bottom. Not all of that study's levels are settled.", "At a charge of +2, it has 10 F at 2.49 to 2.83 Å. At a charge of +1, with one unpaired electron and 90% of the atoms' spin on two Hf and one Ba, it has 8 F at 2.55 to 2.64 Å. At a charge of 0, it has 10 F at 2.58 to 3.13 Å and 2 Hf at 3.00 Å. At a charge of −1, with one unpaired electron and 82% of the atoms' spin on two Hf, it has 8 F at 2.64 to 2.92 Å and 2 Hf at 3.06 Å. At a charge of −2, it has 7 F at 2.55 to 2.93 Å and 1 Hf at 2.96 Å, and 2 F atoms have moved 2.2 to 2.7 Å away from it.", "At a charge of −1 or −2 the defect has more electrons than its kind usually holds. The extra electrons may be trapped on the host's atoms beside it, and no run shows whether they would be lower if trapped far away.", "The remaining notes are on the crystal's structure and ground state.", "The crystal lies 9 meV per atom above another structure of this formula, one built by analogy with a form of BaZrF₆, in space group P2_1/c."], "on_the_method": {"known_error": "This sort of defect wasn't checked systematically, but donors' levels deeper than 0.1 eV were 0.4 eV from measured ones on average, and anion vacancies' 0.2 eV."}}, "run_times": {"this_property": ["Our DFT code, r²SCAN DFPT permittivity and Born charges with their ground state (16 atoms, 48 k-points, further k-points of its own for the field's response): 11 s on 16 vCPUs (AMD EPYC).", "Our DFT code, RPA@r²SCAN dielectric matrix at one q-point with its ground state (16 atoms, 2 k-points, 991 empty bands, 150 eV screening cutoff): 15 s on 16 vCPUs (AMD EPYC).", "Our DFT code, DD-RSH-CAM single point (16 atoms, 36 k-points): 48 s on 16 vCPUs (AMD EPYC).", "Our DFT code, DD-RSH-CAM's screened stand-in single point with band energies (16 atoms, 36 k-points, bands at 4 k-points): 1.7 min on 16 vCPUs (AMD EPYC).", "Our DFT code, r²SCAN single point (16 atoms, 48 k-points): 10 s on 4 vCPUs (AMD EPYC).", "Our DFT code, HSE06 single point with band energies (16 atoms, 36 k-points, bands at 4 k-points): 68 s on 16 vCPUs (AMD EPYC).", "Our DFT code, r²SCAN single point with band energies (16 atoms, 90 k-points, bands at 4 k-points): 14 s on 4 vCPUs (AMD EPYC).", "Our DFT code, r²SCAN DFPT Γ-point phonons, permittivity and Born charges with their ground state (16 atoms, 48 k-points, further k-points of its own for the field's response): 31 s on 16 vCPUs (AMD EPYC).", "pydefect, finite-size charge corrections, 18 runs: 2 to 3 s each on 4 vCPUs, summing to 40 s.", "Its runs, timed or not, include those on the perfect crystal, and the semilocal search for the defect's structures."]}}